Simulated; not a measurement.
{"formula": "TaNbCSe2", "space_group": "P3m1", "property": "plasma frequency and Fermi velocity", "method": {"name": "r²SCAN+rVV10", "program": "The DFT code and BoltzTraP2 26.3.1", "known_error": "In our tests on 28 metals, its plasma frequencies missed the measured ones by 13% in the median and were mostly too high, most of all in the magnets Fe and FeSn, at 1.7 and 2.6 times the measured."}, "notes": ["BoltzTraP2 interpolated the bands from 1791 irreducible k-points. The sums over the Fermi surface are at 300 K, without spin–orbit coupling. The plasma frequency is Drude's, unscreened. All electrons are taken to have one mean free path λ, which isn't calculated. Correlations that make electrons heavier are left out."], "values": {"plasma_frequency_eV": 3.15, "rms_fermi_velocity_1e5_m_per_s": 6.14, "resistivity_times_mean_free_path_1e-16_ohm_m2": 31.6, "lowest_plasma_frequency_eV": 0.76, "highest_plasma_frequency_eV": 3.82, "resistivity_times_mean_free_path_along_best_axis_1e-16_ohm_m2": 21.6, "resistivity_times_mean_free_path_along_worst_axis_1e-16_ohm_m2": 451}, "structure": {"cell": {"a": 3.321, "c": 9.068}, "sites": [["Ta", "1a", 0, 0, 0], ["Nb", "1b", "1/3", "2/3", 0.2549], ["C", "1c", "2/3", "1/3", 0.124], ["Se", "1a", 0, 0, 0.4518], ["Se", "1b", "1/3", "2/3", 0.8042]], "relaxed_in": "r²SCAN+rVV10", "starting_structure": "a calculated one from the Open Quantum Materials Database"}, "ground_state": {"method": "r²SCAN+rVV10", "program": "dft", "energy_above_hull_meV_per_atom": 0, "magnetic_order": "none"}, "notes_on_the_results": {"notes": ["The plasma frequency is 3.82 eV in the ab plane and 0.76 along c, with a root mean square of 3.15. On their own k-mesh, these sums have 0.17 states per eV and atom at the Fermi level.", "The resistivity times λ is 21.6 × 10⁻¹⁶ Ω m² in the ab plane and 451 along c, with a harmonic mean of 31.6."]}, "run_times": {"this_property": ["r²SCAN+rVV10 single point with band energies (5 atoms, 576 k-points, bands at 99 k-points): 21 s on 4 vCPUs (AMD EPYC).", "r²SCAN+rVV10 single point with band energies, 6 runs (5 atoms, 576 k-points): from 7 s (bands at 303 k-points) to 24 s (bands at 1,791 k-points) on 16 vCPUs (AMD EPYC), summing to 75 s.", "BoltzTraP2, band interpolation and Boltzmann transport, 4 runs (5 atoms, 3 bands): from 5 s (99 irreducible k-points) to 24 s (1,791 irreducible k-points) on 4 vCPUs (AMD EPYC), summing to 42 s.", "Together these used 24 vCPU-minutes."]}}